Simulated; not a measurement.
{"formula": "Ca4PtGa3", "space_group": "Pmm2", "property": "relaxed structure and formation energy", "method": {"name": "r²SCAN", "program": "dft", "known_error": "On alloys and other crystals with few anions or none in our tests, it missed measured formation enthalpies by 0.05 eV per atom and volumes by 1.5% on average. Its competing phases and elements may have used any of our builds. Put on one zero, their energies agreed within 0.13 meV per atom in nine of ten, but about one magnetic run in fifty ended in another state."}, "notes": ["A learned potential took the relaxation's first steps, and DFT finished it. No distortion of lower symmetry was looked for, except any that an order of spins or orbitals brings, so the crystal may be unstable against one.", "The values with spin–orbit coupling rest on a further run, with no atom moved. All the others leave it out.", "The hull is built from a list of measured and predicted phases of these elements, in the same method. Most of those were relaxed by a learned potential and then loosely by DFT, which in a few left the potential's cell as it was.", "In our tests the cohesive energies of 22 transition metals missed by 0.4 eV per atom on average, and a compound carries its elements' errors in proportion.", "The states at the Fermi level are averaged over about 0.1 eV.", "A label such as Ca1 counts that element's sites, in the structure's order.", "The formation energy is relative to fcc Ca, fcc Pt and α-Ga.", "Our list of phases has no other structure of this formula, so none was compared."], "structure": {"cell": {"a": 4.233, "b": 4.323, "c": 11.084}, "sites": [["Ca", "1a", 0, 0, 0], ["Ca", "1b", 0, 0.5, 0.2962], ["Ca", "1c", 0.5, 0, 0.5157], ["Ca", "1d", 0.5, 0.5, 0.7954], ["Pt", "1a", 0, 0, 0.7099], ["Ga", "1b", 0, 0.5, 0.5946], ["Ga", "1c", 0.5, 0, 0.22], ["Ga", "1d", 0.5, 0.5, 0.0835]], "relaxed_in": "r²SCAN", "before_relaxation": {"source": "a calculated one from the Alexandria database", "space_group": "Pmm2", "cell": {"a": 4.21, "b": 4.371, "c": 11.159}, "sites": [["Ca", "1a", 0, 0, 0], ["Ca", "1b", 0, 0.5, 0.2988], ["Ca", "1c", 0.5, 0, 0.5161], ["Ca", "1d", 0.5, 0.5, 0.7964], ["Pt", "1a", 0, 0, 0.713], ["Ga", "1b", 0, 0.5, 0.5931], ["Ga", "1c", 0.5, 0, 0.2216], ["Ga", "1d", 0.5, 0.5, 0.0843]]}}, "values": {"formation_energy_eV_per_atom": -0.666, "energy_above_hull_meV_per_atom": 27, "cohesive_energy_eV_per_atom": 3.48, "band_gap_eV": 0.0, "states_at_fermi_level_per_eV_per_atom": 0.56, "unenhanced_sommerfeld_coefficient_mJ_per_K2_per_mol_of_atoms": 1.31, "density_g_per_cm3": 4.62, "volume_Å3_per_atom": 25.36, "magnetic_order": "none", "formation_energy_with_spin_orbit_eV_per_atom": -0.657, "band_gap_with_spin_orbit_eV": 0.0, "states_at_fermi_level_with_spin_orbit_per_eV_per_atom": 0.58, "dimensions_of_bonding": 3, "is_polar": true, "nearest_neighbours_Å": {"Pt–Ga": 2.51, "Ga–Ga": 2.64, "Ca–Pt": 3.02, "Ca–Ga": 3.07}, "neighbours": {"Ca1": "6 Ga (4 at 3.16 and 2 at 3.23 Å), 1 Pt at 3.22 Å and 4 Ca at 3.78 Å", "Ca2": "7 Ga (4 at 3.14, 2 at 3.17 and 1 at 3.31 Å) and 6 Ca (4 at 3.88 and 2 at 3.93 Å)", "Ca3": "2 Pt at 3.02 Å, 5 Ga (4 at 3.15 and 1 at 3.28 Å) and 6 Ca (2 at 3.78 and 4 at 3.88 Å)", "Ca4": "3 Ga (2 at 3.07 and 1 at 3.19 Å), 4 Pt at 3.17 Å and 6 Ca at 3.78 Å", "Pt": "2 Ga at 2.51 Å (119° apart) and 7 Ca (2 at 3.02, 4 at 3.17 and 1 at 3.22 Å)", "Ga1": "2 Pt at 2.51 Å (119° apart) and 7 Ca (2 at 3.07, 4 at 3.15 and 1 at 3.31 Å)", "Ga2 and Ga3": "2 Ga at 2.64 Å (110° apart) and 7 Ca at 3.14 to 3.28 Å"}, "lowest_mixture_of_other_formulas": [{"formula": "Ca8Ga7", "space_group": "P2_13", "share_of_atoms": 0.565, "formation_energy_eV_per_atom": -0.519, "structure_is_by_analogy": true}, {"formula": "Ca3Pt2Ga2", "space_group": "Pbcm", "share_of_atoms": 0.39, "formation_energy_eV_per_atom": -0.936, "structure_is_from": "the Materials Project"}, {"formula": "Ca7Pt3", "space_group": "Pnma", "share_of_atoms": 0.045, "formation_energy_eV_per_atom": -0.769, "structure_is_by_analogy": true}], "energy_above_that_mixture_meV_per_atom": 27}, "notes_on_the_results": {"notes": ["The relaxed crystal is itself among the listed phases, one from Alexandria.", "No lower state came from starting with parallel or opposed spins."]}, "run_times": {"relaxation_and_ground_state": ["The learned potential PET-MAD, first guess at the structure, which DFT may not use (8 atoms): 13 s on 4 vCPUs (AMD EPYC).", "r²SCAN single point, 12 runs (8 atoms): from 14 s (168 k-points, light settings) to 49 s (60 k-points, spin-polarised) on 4 vCPUs (AMD EPYC), summing to 5.8 min.", "r²SCAN relaxation, 2 runs (8 atoms): 16 s (432 k-points, 5 steps) and 19 s (196 k-points, 8 steps) on 16 vCPUs (AMD EPYC).", "r²SCAN single point with band energies (8 atoms, 240 k-points, bands at 207 k-points): 13 s on 16 vCPUs (AMD EPYC).", "r²SCAN single point with density of states (8 atoms, 147 k-points, 1,176-point k-mesh for the density of states): 12 s on 16 vCPUs (AMD EPYC).", "r²SCAN+SOC single point with density of states (8 atoms, 147 k-points, 1,176-point k-mesh for the density of states): 56 s on 16 vCPUs (AMD EPYC).", "Together these used 55 vCPU-minutes."]}}